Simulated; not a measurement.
{"formula": "Sc2Re3Al", "space_group": "P6_3/mmc", "property": "electric field gradients and quadrupole couplings", "method": {"name": "r²SCAN", "program": "dft", "known_error": "In our tests on 74 crystals, 83 quadrupole couplings of various elements lay typically 10% from the measured ones, and within 25% four times in five, though small ones can be far off."}, "notes": ["The gradients are for atoms at rest. Vzz is the tensor's principal value of largest size. A coupling is the size of eQVzz/h, for the isotope's tabulated quadrupole moment Q (Stone, IAEA, INDC(NDS)-0833, 2021). The gradients are calculated with harder PAW data than usual, which can change the gradients at elements other than Re by about a tenth.", "Spin–orbit coupling is left out, which can move the gradients at and beside Re. In our tests it moved some heavy elements' by next to nothing, and Bi's in Bi₂Se₃ by over half."], "caution": "Some of these results are doubtful; see the notes after them.", "values": {"sites": {"Sc": {"Vzz_1e21_V_per_m2": -0.87, "asymmetry": 0.0, "isotope": "45Sc", "quadrupole_coupling_size_MHz": 4.64, "highest_NQR_line_MHz": 0.993}, "Re": {"Vzz_1e21_V_per_m2": -24.8, "asymmetry": 0.89, "Vzz_axis": "at right angles to c", "isotope": "187Re", "quadrupole_coupling_size_MHz": 1162, "highest_NQR_line_MHz": 313}, "Al": {"Vzz_1e21_V_per_m2": -2.78, "asymmetry": 0.0, "isotope": "27Al", "quadrupole_coupling_size_MHz": 9.84, "highest_NQR_line_MHz": 2.95}}}, "structure": {"cell": {"a": 5.22, "c": 8.665}, "sites": [["Sc", "4f", "1/3", "2/3", 0.0664], ["Re", "6h", 0.8292, 0.6584, 0.25], ["Al", "2a", 0, 0, 0]], "relaxed_in": "r²SCAN", "starting_structure": "a calculated one from the Open Quantum Materials Database"}, "ground_state": {"method": "r²SCAN", "program": "dft", "energy_above_hull_meV_per_atom": 0, "magnetic_order": "none"}, "notes_on_the_results": {"notes": ["By Löwdin's projections, Re's d orbitals hold 6.10 electrons, and dxy + dx²−y² − (dxz + dyz)/2 − dz² is +0.16, with z along the axis of Vzz. These counts move charge from anions to cations, so they compare only between sites with like neighbours, and to about 0.03 electron. A positive imbalance makes Vzz more positive, but uneven p orbitals, which aren't counted, often outweigh it.", "At Sc and Al, a coarser mesh of k-points may change the gradient by up to a quarter, or by 0.04 × 10²¹ V/m² where it is small.", "Where the asymmetry is near 1, Vzz's sign and axis say little."]}, "run_times": {"this_property": ["r²SCAN single point with electric field gradients (12 atoms, 1,152 k-points, 800 eV cutoff): 42 s on 16 vCPUs (Intel Xeon).", "r²SCAN single point with electric field gradients (12 atoms, 600 k-points, 800 eV cutoff): 78 s on 4 vCPUs (Intel Xeon).", "r²SCAN single point (12 atoms, 600 k-points): 29 s on 4 vCPUs (Intel Xeon).", "Together these used 18 vCPU-minutes."]}}